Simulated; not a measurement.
{"formula": "LaHfSn", "space_group": "P4/nmm", "property": "a calculation that gave no result", "of": {"calculation": "magnetocrystalline anisotropy", "settings": {"functional": "r2SCAN", "self-consistent": false}}, "method": {"name": "magnetocrystalline anisotropy, for the crystal as relaxed in r²SCAN", "program": "dft"}, "notes": ["The remaining notes are on the crystal's structure and ground state.", "r²SCAN can give a metal moments that are too large, or that the real one lacks, and can choose the wrong order."], "caution": "The crystal's structure or ground state is in some doubt; see the notes after the results.", "structure": {"origin_choice": 2, "cell": {"a": 4.462, "c": 8.678}, "sites": [["La", "2c", 0.25, 0.25, 0.3487], ["Hf", "2a", 0.75, 0.25, 0], ["Sn", "2c", 0.25, 0.25, 0.761]], "relaxed_in": "r²SCAN", "starting_structure": "a calculated one from the Alexandria database"}, "ground_state": {"method": "r²SCAN", "program": "dft", "energy_above_hull_meV_per_atom": 69, "magnetic_order": "ferromagnetic", "kind_of_order_is_decided_in_this_method": false}, "notes_on_the_results": {"notes": ["The anisotropy is not settled, since the spins' response to spin–orbit coupling could not be solved.", "The remaining notes are on the crystal's structure and ground state.", "The magnetic order is undecided, since the lowest states are too close to rank with confidence."]}, "run_times": {"this_calculation": ["r²SCAN single point with force-theorem magnetic anisotropy, stopped by an error (12 atoms, 144 k-points, spin-polarised): 2.5 min on 16 vCPUs (Intel Xeon)."]}}